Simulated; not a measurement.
{"formula": "Ti3Fe5P4", "space_group": "Pm", "property": "altermagnetism and spin splitting", "method": {"name": "r²SCAN", "program": "dft", "known_error": "Its classing of a given order agreed with a second analysis for all 137 antiferromagnets in our tests, so it is as sure as the calculated order and structure."}, "notes": ["The remaining notes are on the crystal's structure and ground state.", "r²SCAN puts the magnetic metals Cr, Fe and Co too low in energy beside many of their compounds, so one that has been made can seem unstable, most of all where that element is among its competing phases.", "In square sheets of Fe in tetrahedra, r²SCAN gives moments that are too large, and often a gap. Real crystals with such sheets are mostly metals, with smaller moments or, as in FeSe and LiFeAs, no magnetic order.", "r²SCAN can give a metal moments that are too large, or that the real one lacks, and can choose the wrong order."], "values": {"is_altermagnet": false, "largest_spin_moment_within_a_sphere_μB": 2.75}, "structure": {"cell": {"a": 6, "b": 3.522, "c": 6.914, "beta": 91.83}, "sites": [["Ti", "1a", 0, 0, 0], ["Ti", "1a", 0.4959, 0, 0.8483], ["Ti", "1b", 0.5548, 0.5, 0.4867], ["Fe", "1a", 0.3829, 0, 0.2266], ["Fe", "1a", 0.8883, 0, 0.6058], ["Fe", "1b", 0.0582, 0.5, 0.3303], ["Fe", "1b", 0.1662, 0.5, 0.7283], ["Fe", "1b", 0.673, 0.5, 0.1131], ["P", "1a", 0.2595, 0, 0.5266], ["P", "1a", 0.7559, 0, 0.2911], ["P", "1b", 0.3026, 0.5, 0.0515], ["P", "1b", 0.788, 0.5, 0.8071]], "relaxed_in": "r²SCAN", "starting_structure": "a calculated one from the Materials Project"}, "ground_state": {"method": "r²SCAN", "program": "dft", "energy_above_hull_meV_per_atom": 27, "magnetic_order": "antiferromagnetic"}, "notes_on_the_results": {"notes": ["In the calculated order, spins are parallel out to 2.55 Å, and opposed in all of the Fe1–Fe5 pairs at 2.61 Å and in all of the Fe3–Fe5 pairs at 2.72 Å. An element's sites are numbered as they come in the structure. The real crystal's pattern can be another.", "It isn't an altermagnet, since a translation takes one spin's atoms to the other's, which makes the two spins' bands the same at every k-point. None of the orders that were searched is one.", "The remaining notes are on the crystal's structure and ground state.", "Against the structure on which the magnetic orders were first compared, the lowest one's relaxation shifts atoms by up to 0.04 Å."]}}